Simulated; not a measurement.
{"formula": "Sr2InTaO6", "space_group": "I4/m", "property": "relaxed structure and formation energy", "method": {"name": "r²SCAN", "program": "our DFT code", "known_error": "On oxides and halides in our tests, it missed measured formation enthalpies by 0.07 eV per atom and volumes by 1% on average. Its competing phases and elements may have used one too. Put on one zero, their energies agreed within 0.13 meV per atom in nine of ten, but about one magnetic run in fifty ended in another state."}, "notes": ["The values with spin–orbit coupling rest on a further run, with no atom moved. All the others leave it out.", "The hull is built from a list of measured and predicted phases of these elements, in the same method. Most of those were relaxed by a learned potential and then loosely by DFT, which in a few left the potential's cell as it was.", "In our tests the cohesive energies of 22 transition metals missed by 0.4 eV per atom on average, and a compound carries its elements' errors in proportion.", "A label such as O1 counts that element's sites, in the structure's order.", "A real form can lie above another if it is made at high pressure or temperature. DFT can also misrank two forms, as r²SCAN puts rutile above anatase, and hcp Co above bcc.", "In a wide-gap oxide of Ti, V, Nb, Ta, Mo or W, the gap in r²SCAN is typically 0 to 15% below the measured edge of absorption, by our tests."], "caution": "Some of these results are doubtful; see the notes after them.", "structure": {"cell": {"a": 5.707, "c": 8.248}, "sites": [["Sr", "4d", 0, 0.5, 0.25], ["In", "2a", 0, 0, 0], ["Ta", "2b", 0, 0, 0.5], ["O", "4e", 0, 0, 0.2596], ["O", "8h", 0.2063, 0.3144, 0]], "relaxed_in": "r²SCAN", "before_relaxation": {"source": "a calculated one from the Materials Project", "space_group": "I4/m", "cell": {"a": 5.757, "c": 8.344}, "sites": [["Sr", "4d", 0, 0.5, 0.25], ["In", "2a", 0, 0, 0], ["Ta", "2b", 0, 0, 0.5], ["O", "4e", 0, 0, 0.26], ["O", "8h", 0.203, 0.3193, 0]]}}, "values": {"formation_energy_eV_per_atom": -2.97, "energy_above_hull_meV_per_atom": 7, "cohesive_energy_eV_per_atom": 6.07, "band_gap_eV": 4.85, "gap_is_direct": true, "least_direct_gap_eV": 4.85, "density_g_per_cm3": 7.01, "volume_Å3_per_atom": 13.43, "magnetic_order": "none", "formation_energy_with_spin_orbit_eV_per_atom": -2.968, "band_gap_with_spin_orbit_eV": 4.81, "least_direct_gap_with_spin_orbit_eV": 4.81, "dimensions_of_bonding": 3, "is_polar": false, "nearest_neighbours_Å": {"Ta–O": 1.98, "In–O": 2.14, "Sr–O": 2.6}, "neighbours": {"Sr": "12 O (4 at 2.60, 4 at 2.85 and 4 at 3.21 Å) [distorted SrO₁₂ cuboctahedron]", "In": "6 O (2 at 2.14 and 4 at 2.15 Å) [InO₆ octahedron]", "Ta": "6 O at 1.98 Å [TaO₆ octahedron]", "O1": "1 Ta at 1.98 Å, 1 In at 2.14 Å (Ta–O–In 180°) and 4 Sr at 2.85 Å", "O2": "1 Ta at 1.98 Å, 1 In at 2.15 Å (Ta–O–In 156°) and 4 Sr (2 at 2.60 and 2 at 3.21 Å)"}, "shortest_distances_of_other_pairs_Å": {"Sr–In": 3.52, "Sr–Ta": 3.52}, "lowest_mixture_of_other_formulas": [{"formula": "Sr5Ta4O15", "space_group": "P-3c1", "share_of_atoms": 0.4, "formation_energy_eV_per_atom": -3.329, "structure_is_from": "the Materials Project"}, {"formula": "SrIn2O4", "space_group": "Pnma", "share_of_atoms": 0.35, "formation_energy_eV_per_atom": -2.242, "structure_is_from": "the Materials Project"}, {"formula": "Sr4Ta2O9", "space_group": "P2_1/c", "share_of_atoms": 0.25, "formation_energy_eV_per_atom": -3.276, "structure_is_from": "Alexandria"}], "energy_above_that_mixture_meV_per_atom": -34}, "measured": ["Measured on Sr2TaInO6 (P21/c): band gap 3.84 eV (powder, diffuse reflectance).", "Measured: volume 13.68 Å³/atom (diffraction)."], "repeats": [{"of": "relaxation and ground state", "report": ["VASP relaxed Sr₂InTaO₆ again in r²SCAN, from our DFT code's structure but with its own starting spins, with VASP's own PAW files and energies of the elements. Our DFT code's values are in brackets.", "It has space group I4/m, with a = 5.707 Å (5.707 Å), c = 8.249 Å (8.248 Å), and no atom shifted by more than 0.002 Å within the cell.", "Formation energy: −2.976 eV per atom (−2.970).", "Volume: 13.43 Å³ per atom (13.43).", "Gap: 4.84 eV (4.85)."], "run_times": {"this_calculation": ["The learned potential PET-OMat, finite-difference Hessian to precondition DFT's relaxation (10 atoms): 8 s on 4 vCPUs (AMD EPYC)."]}}], "notes_on_the_results": {"notes": ["A learned potential took the relaxation's first steps, and DFT finished it. Its relaxation looked for no distortion of lower symmetry, except any that an order of spins or orbitals brings. A separate calculation of its harmonic phonons, in the same method, gave an imaginary mode. That may mean that the crystal would distort at 0 K. These values are for the structure as given.", "The formation energy is relative to fcc Sr (ferromagnetic in r²SCAN, unlike the real metal; the moments lower it by about 8 meV per atom), tetragonal In, bcc Ta and O₂ molecules.", "The crystal lies 7 meV per atom above another structure of this formula, a measured one (COD 1544359) in space group P2_1/c. That structure has a formation energy of −2.977 eV per atom and 13.4 Å³ per atom, and is listed with 20 atoms in its primitive cell. On its own mesh of k-points, that structure's gap is 4.8 eV in r²SCAN.", "The relaxed crystal is itself among the listed phases, one from the Materials Project, and the Materials Project or the COD lists a sample in its space group.", "No moments survive from a start with parallel spins.", "The band gap is direct, at the zone-boundary point k = (0.5, 0.5, 0). Here k is in the reciprocal axes of the conventional cell."]}, "run_times": {"relaxation_and_ground_state": ["Our DFT code, r²SCAN single point, 3 runs (10 atoms): from 5 s (4×4×4 k-mesh) to 9 s (300 k-points) on 4 vCPUs (AMD EPYC), summing to 23 s.", "Our DFT code, r²SCAN relaxation (10 atoms, 4×4×4 k-mesh, 5 steps): 8 s on 4 vCPUs (AMD EPYC).", "Our DFT code, r²SCAN single point with band energies, 3 runs (10 atoms, 4×4×4 k-mesh): from 5 s (bands at 38 k-points) to 11 s (bands at 80 k-points) on 4 vCPUs (AMD EPYC), summing to 23 s.", "Our DFT code, r²SCAN+SOC single point with band energies (10 atoms, 4×4×4 k-mesh, bands at 8 k-points): 12 s on 4 vCPUs (AMD EPYC).", "Together these used 4.4 vCPU-minutes."]}}